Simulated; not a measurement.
{"series": "recombinative desorption, as the site changes (reaction: H* + H* → H₂(g); crystal: Si; face: (001)-2×1; cover of the other sites: none; strain: strained by +1.5% in its plane)", "what_changes": "the site", "about": "These values are gathered from the members' own records, and the series may have further members that aren't given here. A pair of members is compared in the methods that have both. The methods disagree on it if two put it in opposite orders, each by more than any stated margin, and it's otherwise too close to tell if one is within that margin. Signs are counted likewise. A percentage is null where the mean size is within the margin. Agreement between methods doesn't show that they're right.", "quantities": [{"quantity": "the barrier from the lowest earlier minimum on the surface to the saddle, in eV", "methods_and_checks": ["Plane-wave PAW DFT on slabs in the DFT code, with no zero-point terms. A learned potential proposed the structures, r²SCAN+rVV10 converged them, and any other method is a single point on those. This sort of step missed our check against measurements. Against 6 measured barriers to the desorption of H₂ from Si, Ge and diamond, and of HCl and HBr from Ge, with zero-point terms added and the lowest of our mechanisms for each, r²SCAN+rVV10 was off by 0.33 eV on average (15% of their mean size), and too high in 4. On the same structures the error was 0.34 eV (15%) in HSE06-D3(BJ), 0.43 eV (19%) in rev-vdW-DF2, 0.49 eV (21%) in RPBE. Of 8 differences over 0.3 eV between those cases, r²SCAN+rVV10 had the right sign in 8, and was off by 0.63 eV (39%) on average. Most of the references rest on desorption peaks with an assumed prefactor, and are uncertain by about 15%. The largest misses, on diamond, are each for one mechanism. RPBE has no dispersion term, so can put a state that dispersion binds, as it does a large adsorbed molecule, far too high. The methods' agreement is therefore also counted without it."], "members": [{"member": "at neighbouring atoms of two dimers in one row (Si–H and Si–H)", "note": "Its own record lists a doubt. In one of its states a bare dimer is flat, and the methods disagree on what that costs.", "r²SCAN+rVV10": 2.26, "HSE06-D3(BJ)": 2.24, "rev-vdW-DF2": 2.01, "RPBE": 2.06}, {"member": "at the two atoms of one dimer (Si–H and Si–H)", "r²SCAN+rVV10": 2.48, "HSE06-D3(BJ)": 2.45, "rev-vdW-DF2": 2.32, "RPBE": 2.32}], "agreement": {"margin": 0.03, "all methods but RPBE": {"on_each_member's_sign": {"agree": 2, "disagree": 0}, "on_each_pair's_order": {"agree": 1, "disagree": 0}}, "all methods": {"on_each_member's_sign": {"agree": 2, "disagree": 0}, "on_each_pair's_order": {"agree": 1, "disagree": 0}}, "HSE06-D3(BJ) against r²SCAN+rVV10": {"on_each_member's_sign": {"agree": 2, "disagree": 0}, "on_each_pair's_order": {"agree": 1, "disagree": 0}, "mean_difference": -0.025, "mean_absolute_difference_as_percent_of_the_mean_size": 1.1, "mean_absolute_difference_in_changes_between_members_as_percent_of_their_mean_size": 4.5}, "rev-vdW-DF2 against r²SCAN+rVV10": {"on_each_member's_sign": {"agree": 2, "disagree": 0}, "on_each_pair's_order": {"agree": 1, "disagree": 0}, "mean_difference": -0.205, "mean_absolute_difference_as_percent_of_the_mean_size": 8.6, "mean_absolute_difference_in_changes_between_members_as_percent_of_their_mean_size": 40.9}, "RPBE against r²SCAN+rVV10": {"on_each_member's_sign": {"agree": 2, "disagree": 0}, "on_each_pair's_order": {"agree": 1, "disagree": 0}, "mean_difference": -0.18, "mean_absolute_difference_as_percent_of_the_mean_size": 7.6, "mean_absolute_difference_in_changes_between_members_as_percent_of_their_mean_size": 18.2}}}, {"quantity": "the largest rise on the whole way from the reactants to the products, any desorption included, in eV", "methods_and_checks": ["Plane-wave PAW DFT on slabs in the DFT code, with no zero-point terms. A learned potential proposed the structures, r²SCAN+rVV10 converged them, and any other method is a single point on those. This sort of step missed our check against measurements. Against 6 measured barriers to the desorption of H₂ from Si, Ge and diamond, and of HCl and HBr from Ge, with zero-point terms added and the lowest of our mechanisms for each, r²SCAN+rVV10 was off by 0.33 eV on average (15% of their mean size), and too high in 4. On the same structures the error was 0.34 eV (15%) in HSE06-D3(BJ), 0.43 eV (19%) in rev-vdW-DF2, 0.49 eV (21%) in RPBE. Of 8 differences over 0.3 eV between those cases, r²SCAN+rVV10 had the right sign in 8, and was off by 0.63 eV (39%) on average. Most of the references rest on desorption peaks with an assumed prefactor, and are uncertain by about 15%. The largest misses, on diamond, are each for one mechanism. RPBE has no dispersion term, so can put a state that dispersion binds, as it does a large adsorbed molecule, far too high. The methods' agreement is therefore also counted without it."], "members": [{"member": "at neighbouring atoms of two dimers in one row (Si–H and Si–H)", "note": "Its own record lists a doubt. In one of its states a bare dimer is flat, and the methods disagree on what that costs.", "r²SCAN+rVV10": 2.26, "HSE06-D3(BJ)": 2.24, "rev-vdW-DF2": 2.01, "RPBE": 2.06}, {"member": "at the two atoms of one dimer (Si–H and Si–H)", "r²SCAN+rVV10": 2.48, "HSE06-D3(BJ)": 2.45, "rev-vdW-DF2": 2.32, "RPBE": 2.32}], "agreement": {"margin": 0.03, "all methods but RPBE": {"on_each_member's_sign": {"agree": 2, "disagree": 0}, "on_each_pair's_order": {"agree": 1, "disagree": 0}}, "all methods": {"on_each_member's_sign": {"agree": 2, "disagree": 0}, "on_each_pair's_order": {"agree": 1, "disagree": 0}}, "HSE06-D3(BJ) against r²SCAN+rVV10": {"on_each_member's_sign": {"agree": 2, "disagree": 0}, "on_each_pair's_order": {"agree": 1, "disagree": 0}, "mean_difference": -0.025, "mean_absolute_difference_as_percent_of_the_mean_size": 1.1, "mean_absolute_difference_in_changes_between_members_as_percent_of_their_mean_size": 4.5}, "rev-vdW-DF2 against r²SCAN+rVV10": {"on_each_member's_sign": {"agree": 2, "disagree": 0}, "on_each_pair's_order": {"agree": 1, "disagree": 0}, "mean_difference": -0.205, "mean_absolute_difference_as_percent_of_the_mean_size": 8.6, "mean_absolute_difference_in_changes_between_members_as_percent_of_their_mean_size": 40.9}, "RPBE against r²SCAN+rVV10": {"on_each_member's_sign": {"agree": 2, "disagree": 0}, "on_each_pair's_order": {"agree": 1, "disagree": 0}, "mean_difference": -0.18, "mean_absolute_difference_as_percent_of_the_mean_size": 7.6, "mean_absolute_difference_in_changes_between_members_as_percent_of_their_mean_size": 18.2}}}, {"quantity": "the reaction energy, in eV", "methods_and_checks": ["Plane-wave PAW DFT on slabs in the DFT code, with no zero-point terms. A learned potential proposed the structures, r²SCAN+rVV10 converged them, and any other method is a single point on those. This sort of step missed our check against measurements. Against 6 measured barriers to the desorption of H₂ from Si, Ge and diamond, and of HCl and HBr from Ge, with zero-point terms added and the lowest of our mechanisms for each, r²SCAN+rVV10 was off by 0.33 eV on average (15% of their mean size), and too high in 4. On the same structures the error was 0.34 eV (15%) in HSE06-D3(BJ), 0.43 eV (19%) in rev-vdW-DF2, 0.49 eV (21%) in RPBE. Of 8 differences over 0.3 eV between those cases, r²SCAN+rVV10 had the right sign in 8, and was off by 0.63 eV (39%) on average. Most of the references rest on desorption peaks with an assumed prefactor, and are uncertain by about 15%. The largest misses, on diamond, are each for one mechanism. RPBE has no dispersion term, so can put a state that dispersion binds, as it does a large adsorbed molecule, far too high. The methods' agreement is therefore also counted without it."], "members": [{"member": "at neighbouring atoms of two dimers in one row (Si–H and Si–H)", "note": "Its own record lists a doubt. In one of its states a bare dimer is flat, and the methods disagree on what that costs.", "r²SCAN+rVV10": 2.05, "HSE06-D3(BJ)": 1.93, "rev-vdW-DF2": 1.58, "RPBE": 1.46}, {"member": "at the two atoms of one dimer (Si–H and Si–H)", "r²SCAN+rVV10": 2.13, "HSE06-D3(BJ)": 2.08, "rev-vdW-DF2": 1.85, "RPBE": 1.7}], "agreement": {"margin": 0.03, "all methods but RPBE": {"on_each_member's_sign": {"agree": 2, "disagree": 0}, "on_each_pair's_order": {"agree": 1, "disagree": 0}}, "all methods": {"on_each_member's_sign": {"agree": 2, "disagree": 0}, "on_each_pair's_order": {"agree": 1, "disagree": 0}}, "HSE06-D3(BJ) against r²SCAN+rVV10": {"on_each_member's_sign": {"agree": 2, "disagree": 0}, "on_each_pair's_order": {"agree": 1, "disagree": 0}, "mean_difference": -0.085, "mean_absolute_difference_as_percent_of_the_mean_size": 4.1, "mean_absolute_difference_in_changes_between_members_as_percent_of_their_mean_size": 87.5}, "rev-vdW-DF2 against r²SCAN+rVV10": {"on_each_member's_sign": {"agree": 2, "disagree": 0}, "on_each_pair's_order": {"agree": 1, "disagree": 0}, "mean_difference": -0.375, "mean_absolute_difference_as_percent_of_the_mean_size": 17.9, "mean_absolute_difference_in_changes_between_members_as_percent_of_their_mean_size": 237.5}, "RPBE against r²SCAN+rVV10": {"on_each_member's_sign": {"agree": 2, "disagree": 0}, "on_each_pair's_order": {"agree": 1, "disagree": 0}, "mean_difference": -0.51, "mean_absolute_difference_as_percent_of_the_mean_size": 24.4, "mean_absolute_difference_in_changes_between_members_as_percent_of_their_mean_size": 200.0}}}]}